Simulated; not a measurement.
{"formula": "Sr3CaHf4O12", "space_group": "Pm", "property": "point defect", "of": {"defect": "Li on Ca's site"}, "method": {"name": "r²SCAN supercell at one k-point, searched from several starting structures in PBEsol, corrected for its size, and set against HSE06's band edges", "program": "VASP 6.6.1, with our DFT code for the band edges and the permittivity, and pydefect 0.10.1 for the correction", "known_error": "Twenty-four acceptors' levels were 0.26 eV from measured ones on average, and mostly too deep, and localised holes were up to 0.8 eV too deep; formation energies were 0.5 eV off for Schottky and Frenkel pairs, nearly all in halides, and a like calculation of neutral oxygen vacancies was 0.8 eV off."}, "notes": ["Charges from +3 to −1 were calculated, in a supercell of 80 atoms whose images lie 11.4 Å apart. There, at one mean-value k-point, away from Γ, VASP relaxed 14 defect structures with PBEsol, and then, with r²SCAN, the best at each charge that the defect held. A relaxation stops, often at its first step in the second functional, once it is predicted to gain under 4 meV more in the first or 8 meV in the second, and that gain is counted. One that runs out of steps may have up to 50 meV left. The size correction (after Kumagai and Oba) uses a static permittivity of 26 to 33 by axis.", "The remaining notes are on the crystal's structure and ground state.", "The gap in r²SCAN is typically 20 to 30% too narrow, by our tests."], "caution": "Some of these results are doubtful; see the notes after them.", "values": {"host_band_gap_eV": 5.91, "stable_charges": [1, 0, -1], "transition_levels": [{"charges": "+1/0", "above_valence_band_eV": null, "below_conduction_band_eV": null}, {"charges": "0/-1", "above_valence_band_eV": 0.95, "below_conduction_band_eV": 4.96, "kind": "hole localised at the defect"}], "formation_energy_with_fermi_level_at_valence_band_top_eV": {"+1": 1.57, "0": 2.13, "-1": 3.08}, "formation_energy_with_fermi_level_in_mid_gap_eV": 0.12, "growth_for_these_energies": {"favours_the_defect": "most", "chemical_potentials_from_elements_at_0_K_eV": {"Li": -2.77, "Ca": -5.76}, "in_equilibrium_with": ["the phases into which the crystal would decompose, in its place", "O₂ gas at 1000 K and 1 bar", "solid CaHfO₃ from the Materials Project", "solid HfO₂ from the Materials Project", "solid Li₂HfO₃ from the Materials Project"]}, "unpaired_electrons": {"+1": 0, "0": 1, "-1": 0}, "capture_of_a_carrier": {"charge_before": 0, "captures": "electron", "zero_phonon_line_eV": 4.96, "relaxation_energy_eV": 1.18, "mean_phonon_energy_meV": 50, "huang_rhys_factor": 23.5, "classical_barrier_to_nonradiative_capture_eV": 3.04, "emission_peak_if_radiative_eV": 3.78, "emission_width_at_300_K_eV": 0.66}}, "structure": {"cell": {"a": 5.718, "b": 8.121, "c": 5.782, "beta": 90.16}, "sites": [["Sr", "1a", 0, 0, 0], ["Sr", "1a", 0.4846, 0, 0.507], ["Sr", "1b", 0.4981, 0.5, 0.4436], ["Ca", "1b", 0.9856, 0.5, 0.9306], ["Hf", "2c", 0.4928, 0.2525, 0.9738], ["Hf", "2c", 0.9938, 0.2519, 0.4712], ["O", "1a", 0.5635, 0, 0.9655], ["O", "1a", 0.9202, 0, 0.4485], ["O", "1b", 0.0655, 0.5, 0.5124], ["O", "1b", 0.3994, 0.5, 0.9856], ["O", "2c", 0.2092, 0.2093, 0.757], ["O", "2c", 0.2846, 0.2158, 0.2631], ["O", "2c", 0.7085, 0.2872, 0.6882], ["O", "2c", 0.7877, 0.3009, 0.1794]], "relaxed_in": "r²SCAN", "starting_structure": "a calculated one from the Materials Project"}, "ground_state": {"method": "r²SCAN", "program": "our DFT code", "energy_above_hull_meV_per_atom": 8, "magnetic_order": "none"}, "notes_on_the_results": {"notes": ["Aligned by the mean electrostatic potential, HSE06's valence-band top lies 0.75 eV below r²SCAN's, and its conduction-band bottom 0.29 eV above r²SCAN's, whose gap is 4.87 eV with the supercell's settings. These values leave out spin–orbit coupling, which narrows the ground state's gap by 0.09 eV. Unless it is said below, a deep level stays put while those edges move, so its depth changes by that edge's shift.", "The level (+1/0) isn't settled, since if the localised hole comes out too deep, it comes out too near the valence band. The crossing (+1/−1) doesn't depend on that, and lies 0.75 eV above the valence-band top. At the level (0/−1) the hole is localised on a single O (one with 2 Hf, 1 Li and 2 Sr neighbours). Its energy is taken from the orbital that it empties, in the distorted cell with that orbital filled, since r²SCAN would spread it out, and moves with the valence-band top from r²SCAN to HSE06.", "At a charge of −1, it has 4 O at 2.09 to 2.37 Å, where Ca had 8 O at 2.39 to 2.87 Å (of which 5 O are now 3.38 to 3.63 Å away), and lies 1.0 Å off the site. At a charge of +1, it has 4 O at 2.02 to 2.90 Å, where Ca had 8 O at 2.39 to 2.87 Å (of which 4 O are now 3.09 to 3.50 Å away), and lies 0.7 Å off the site, and one O atom has moved 1.2 Å off its site, and two O have formed a bond of 1.51 Å. At a charge of 0 the defect has the localised hole. 71% of its orbital is on one O, with 13% in all on two more O nearby. The first O's 2 bonds to Hf, of 2.05 Å, lengthen by 0.12 Å, its bond to Li, of 2.37 Å, lengthens by 0.49 Å, and its 2 bonds to Sr, of 2.67 to 3.26 Å, change by between −0.09 and +0.03 Å. The O moves 0.22 Å relative to those neighbours.", "These energies put the crystal 8 meV per atom above its competing phases of other formulas, which is within the functional's error, so it is taken as level with them, which narrows the chemical potentials' range or fixes them.", "At a charge of 0 the defect can capture an electron from the conduction-band bottom, which frees 4.96 eV. The atoms then move, by 3.8 amu^½ Å in mass-weighted distance, and give 1.18 eV to phonons, so the emission peaks at 3.78 eV. Of that relaxation, 0.36 eV is the correction for the cell's size, mostly for the ions' polarisation beyond it. The motion and its forces are only those within the cell. By the forces that set off that motion, the phonons' mean energy is 50 meV, and so the Huang–Rhys factor is 24. That makes the band 0.57 eV wide at half its height in the cold, and 0.66 eV at 300 K. The two states' parabolas cross 3.0 eV up, which is the classical barrier to capture without light. Any error in HSE06's gap passes into these energies. Stiff modes rule the phonons' mean energy, so the Huang–Rhys factor is a lower bound. In our tests in GaN, this method's emission peaks were 0.15 to 0.9 eV too low.", "By this method a hole also traps itself in the perfect crystal, by 0.63 eV, so no more than the rest of its depth binds it to the defect.", "These numbers aren't settled, and are only for information. Counted from the valence-band top, the runs put the level (+1/0) at 0.56 eV.", "O₂ is taken as no richer than at 1000 K and 1 bar, and all else is at 0 K. With the Fermi level less than 2.83 eV below the conduction-band bottom its energy is below zero, so it would form until it had pushed the Fermi level back.", "The charge 0 is stable by only 0.20 eV, which is within this method's error, so it may not be stable at all. This Li has no valence electron left to give once the defect's charge is −1, so at +1 the further holes are on the host's atoms. Only the nearest neighbours are listed, so longer bonds may be left out. HSE06 often makes so wide a gap too narrow, by a few tenths of an eV or, in the widest, by over 2 eV, so levels may lie further from one edge or both than is given, and one just inside the true gap may be missed. The edges' error also passes into the formation energies of charged states, and of those with a shallow or localised carrier."]}, "run_times": {"this_property": ["Our DFT code, r²SCAN single point (20 atoms, 36 k-points): 29 s on 4 vCPUs (Intel Xeon).", "Our DFT code, HSE06 single point with band energies (20 atoms, 24 k-points, bands at 1 k-point): 89 s on 16 vCPUs (Intel Xeon).", "Our DFT code, r²SCAN single point with band energies (20 atoms, 64 k-points, bands at 4 k-points): 43 s on 4 vCPUs (Intel Xeon).", "Our DFT code, r²SCAN DFPT Γ-point phonons, permittivity and Born charges with their ground state (20 atoms, 36 k-points, further k-points of its own for the field's response): 1.8 min on 16 vCPUs (Intel Xeon).", "pydefect, finite-size charge corrections, 25 runs: 1 to 3 s each on 4 vCPUs (AMD EPYC), summing to 49 s.", "Its runs, timed or not, include those on the perfect crystal, and any on an element, but not those behind its hull of competing phases."]}}